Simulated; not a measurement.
{"series": "CHCHCHCHCHCHO*, on the clean faces of conductors", "what_changes": "the face", "about": "These values are gathered from the members' own records, and the series may have further members that aren't given here. A pair of members is compared in the methods that have both. The methods disagree on it if two put it in opposite orders, each by more than any stated margin, and it's otherwise too close to tell if one is within that margin. Signs are counted likewise. A percentage is null where the mean size is within the margin. Agreement between methods doesn't show that they're right.", "quantities": [{"quantity": "the energy of 6 CH4(g) + H2O(g) → CHCHCHCHCHCHO* + 10 H2(g), in eV", "methods_and_checks": ["Plane-wave PAW DFT. rev-vdW-DF2 made the structures and vibrations, from starts that learned potentials proposed, and r²SCAN+rVV10, optB88-vdW and RPBE are single points on those structures. optB88-vdW is close kin to rev-vdW-DF2, so their agreement shows little, and RPBE has no dispersion, so it binds large fragments too weakly. A star marks what is adsorbed. Each fragment is alone in its cell on a clean face, where a film that grows is crowded and rough. Energies are electronic, with no zero-point energy unless they say so. Against 9 binding energies of H, O and small molecules on Ru, Rh and Ir, derived from measurements, the mean absolute error was 0.33 eV (29% of the mean size) in rev-vdW-DF2, 0.49 (43%) in r²SCAN+rVV10, 0.33 (29%) in optB88-vdW and 0.29 (25%) in RPBE. In rev-vdW-DF2, all of them were too strong. RPBE's error is mostly that of NH₃ and two alkanes, which it binds too weakly or not at all. In rev-vdW-DF2, 7 differences between them of over 0.2 eV (0.61 on average) were 25% off, and 100% had the right sign. So rev-vdW-DF2 missed our pass mark (0.2 eV and 25%, with differences under 50% off and 85% right in sign). Trends between faces are barely tested. No measured case had a halogen, a precursor or a large ligand, or was on Mo or a compound."], "members": [{"member": "Rh(100)", "rev-vdW-DF2": 4.55, "r²SCAN+rVV10": 4.98, "optB88-vdW": 4.57, "RPBE": 7.26}, {"member": "Rh(111)", "rev-vdW-DF2": 5.13, "r²SCAN+rVV10": 5.51, "optB88-vdW": 5.21, "RPBE": 7.96}], "agreement": {"margin": 0.05, "all methods but RPBE": {"on_each_member's_sign": {"agree": 2, "disagree": 0}, "on_each_pair's_order": {"agree": 1, "disagree": 0}}, "all methods": {"on_each_member's_sign": {"agree": 2, "disagree": 0}, "on_each_pair's_order": {"agree": 1, "disagree": 0}}, "r²SCAN+rVV10 against rev-vdW-DF2": {"on_each_member's_sign": {"agree": 2, "disagree": 0}, "on_each_pair's_order": {"agree": 1, "disagree": 0}, "mean_difference": 0.405, "mean_absolute_difference_as_percent_of_the_mean_size": 8.4, "mean_absolute_difference_in_changes_between_members_as_percent_of_their_mean_size": 8.6}, "optB88-vdW against rev-vdW-DF2": {"on_each_member's_sign": {"agree": 2, "disagree": 0}, "on_each_pair's_order": {"agree": 1, "disagree": 0}, "mean_difference": 0.05, "mean_absolute_difference_as_percent_of_the_mean_size": 1.0, "mean_absolute_difference_in_changes_between_members_as_percent_of_their_mean_size": 10.3}, "RPBE against rev-vdW-DF2": {"on_each_member's_sign": {"agree": 2, "disagree": 0}, "on_each_pair's_order": {"agree": 1, "disagree": 0}, "mean_difference": 2.77, "mean_absolute_difference_as_percent_of_the_mean_size": 57.2, "mean_absolute_difference_in_changes_between_members_as_percent_of_their_mean_size": 20.7}}}]}